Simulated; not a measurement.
{"case": "B in place of Si at the interface of SiO₂ on Si(001), graded model", "method": "The results below are calculated by density functional theory, and not measured. Each follows the name of its functional. The learned potential PET-MAD relaxed 278 starting structures. From its lowest and displacements of the best, r²SCAN in our DFT code (PAW, 500 eV, Gaussian smearing of 0.1 eV) relaxed 32 to 0.02 eV/Å on a shifted 3×3 k-mesh, and gave the listed sites' values on 6×6. The slab has a dipole correction. Its two ends are held, at the distance that PET-MAD's relaxation or else the clean cell gave, unless r²SCAN's stress across it was over 0.3 GPa and so reset that. HSE06, also in our DFT code, ran on the whole cell at r²SCAN's structures. Its value is its difference from r²SCAN on 3×3, added to r²SCAN's. Taking that on 2×2 instead moves the energies and shifts that are given by up to 0.02 eV. For 1 of HSE06's sites our DFT code warned that a state with a gap or unpaired electrons might lie lower, which wasn't pursued. For the lower density, only each region's lowest site, and any undistorted rival of a distorted one, were relaxed again by r²SCAN in a wider cell, with spin where they had it and values on 2×2. The meshes leave a change of under about 0.03 eV between the densities unresolved. A site has spin only where a moment is given. Nothing has spin–orbit coupling.", "check_against_measurements": "This method failed its check against measurements: at Si/SiO₂, r²SCAN missed six segregation energies from silicon's interior by 0.46 eV (root mean square), binding all five donors and acceptors 0.4 to 0.5 eV too weakly, and HSE06 did no better. Four energies that involve the oxide's interior put the dopant 2.5 to 4.6 eV too high there, and five potential steps missed measured changes in the band offset, mostly at unknown densities of dopant, by 1.06 eV, against 0.64 eV for guessing no change. No measurement tested the offsets themselves, which site is lowest, or any interface but SiO₂ on Si and on SiC.", "numerical_checks": "In 13 cases at insulators, r²SCAN single points in VASP came within 0.06 eV of our DFT code's for one segregation energy each and any shift, and a finer k-mesh moved those by up to 0.03 eV. A longer search found one lower site for that energy, of N by 0.18 eV, and a form of Se in Si that only a dense sheet can take.", "limits": "This is one ordered interface at 0 K, with one dopant atom in each cell. It has no steps, dislocations, vacancies, clusters or second phases, which can dominate a real sample, and nothing tests whether so much of the dopant would dissolve.", "interface": "Calculated figures here are r²SCAN's, unless another method is named. The slab has 30 Å of Si(001), at r²SCAN's lattice constant (a = 5.444 Å), under 15 Å of SiO₂. The oxide is one small network of SiO₄ tetrahedra, of about 2.1 g/cm³ on average, which stands in for the glass but repeats with the cell. The middle of its widest cage is about 3.1 Å from the nearest atom. No bond dangles, and hydrogen closes both outer faces. The cell has four Si atoms that bond both to O and to the semiconductor, with which they are counted. They lie over 2.4 Å of height, and of them one has one O neighbour, two have two O neighbours and one has three O neighbours. One O atom bridges two of them. It is from 256 networks that were annealed by switching bonds under a model of springs. Of the denser ones with this bonding, the learned potential PET-MAD picked and annealed four of low energy, and r²SCAN's energies chose among those. A real interface has many local structures, and this is only one. It was relaxed in r²SCAN with its top free, and its outer atoms at both ends are held from then on. Two dozen coolings of 3 ps with PET-MAD, which began at 700 to 1900 K, all returned to it.", "definitions": "The segregation energy is that of the cell with B on the lowest site found at the interface, less that with it on the lowest found in one side's interior, both in place of Si. It is negative where the dopant prefers the interface, which reaches from about 4.2 Å under the boundary to 3.5 Å over it. The boundary is the height at which Si, below, meets SiO₂. The energies in sites count from that lowest site at the interface. Every cell is neutral and has one dopant, so in an interior too the dopants form a sheet. Its carriers can pass to the other side, 1 to 2 nm away, so that reference isn't a bulk crystal's at a set Fermi level. The shift, or potential step, is the rise that the dopant gives to the bands of SiO₂ against those of Si, from the electrostatic potential at each side's deep atoms. B was also tried in place of O or as an interstitial, with DFT only where the potential put that near the lowest. Sites that replace different atoms are compared at the chemical potentials that the crystals Si and SiO₂ set, which is the oxygen-poor limit, with silica or germania in the quartz form.", "warnings": ["Some of these results are doubtful; see the notes after them."], "dopant_density_in_1e14_per_cm2": 1.69, "segregation_energy_eV": {"from the interior of Si": {"r2SCAN": -0.07, "HSE06": -0.05}, "from the interior of SiO₂": {"r2SCAN": null, "HSE06": null}}, "potential_step_eV": {"r2SCAN": 0.62, "HSE06": 0.61}, "lowest_site_at_the_interface": {"relaxed_in": "r2SCAN", "place": "the second atomic layer of Si", "sort": "in place of Si", "height_over_the_boundary_A": -2.6, "neighbours": "4 Si at 2.06 to 2.10 Å", "replaces_atom": 6}, "partition_energy_eV": {"inside SiO₂ less inside Si": {"r2SCAN": null, "HSE06": null}}, "at_a_lower_density_in_r2SCAN": {"dopant_density_in_1e14_per_cm2": 0.42, "segregation_energy_eV": {"from the interior of Si": -0.11, "from the interior of SiO₂": null}, "potential_step_eV": 0.36, "neighbours_at_the_interface": "4 Si at 2.03 to 2.09 Å"}, "sites": [{"relaxed_in": "r2SCAN", "place": "the interior of Si", "sort": "in place of Si", "height_over_the_boundary_A": -14.7, "neighbours": "4 Si at 2.09 Å", "replaces_atom": 41, "counts_as_the_interface": false, "energy_eV": {"r2SCAN": 0.07, "HSE06": 0.05}}, {"relaxed_in": "r2SCAN", "place": "the sixth atomic layer of Si", "sort": "in place of Si", "height_over_the_boundary_A": -7.9, "neighbours": "4 Si at 2.08 to 2.10 Å", "replaces_atom": 22, "counts_as_the_interface": false, "energy_eV": {"r2SCAN": 0.12}, "raises_the_upper_ends_levels_against_the_lowers_by_eV": {"r2SCAN": 0.26}}, {"relaxed_in": "r2SCAN", "place": "the third atomic layer of Si", "sort": "in place of Si", "height_over_the_boundary_A": -4.0, "neighbours": "4 Si at 2.07 to 2.09 Å", "replaces_atom": 9, "counts_as_the_interface": true, "energy_eV": {"r2SCAN": 0.09, "HSE06": 0.08}, "potential_step_eV": {"r2SCAN": 0.41, "HSE06": 0.4}}, {"relaxed_in": "r2SCAN", "place": "the second atomic layer of Si", "sort": "in place of Si", "height_over_the_boundary_A": -2.6, "neighbours": "4 Si at 2.06 to 2.10 Å", "replaces_atom": 6, "counts_as_the_interface": true, "energy_eV": {"r2SCAN": 0.0, "HSE06": 0.0}, "potential_step_eV": {"r2SCAN": 0.62, "HSE06": 0.61}}, {"relaxed_in": "r2SCAN", "place": "the second atomic layer of Si", "sort": "in place of Si", "height_over_the_boundary_A": -2.5, "neighbours": "4 Si at 2.08 to 2.10 Å", "replaces_atom": 8, "counts_as_the_interface": true, "energy_eV": {"r2SCAN": 0.13}, "potential_step_eV": {"r2SCAN": 0.68}}, {"relaxed_in": "r2SCAN", "place": "the second atomic layer of Si", "sort": "in place of Si", "height_over_the_boundary_A": -2.5, "neighbours": "4 Si at 2.05 to 2.13 Å", "replaces_atom": 7, "counts_as_the_interface": true, "energy_eV": {"r2SCAN": 0.14}, "potential_step_eV": {"r2SCAN": 0.7}}, {"relaxed_in": "r2SCAN", "place": "the first atomic layer of Si", "sort": "in place of Si", "height_over_the_boundary_A": -0.9, "neighbours": "2 O at 1.37 to 1.38 Å and 1 Si at 2.11 Å", "replaces_atom": 117, "moved_off_that_site_A": 0.5, "counts_as_the_interface": true, "energy_eV": {"r2SCAN": 0.69}, "potential_step_eV": {"r2SCAN": 0.08}}, {"relaxed_in": "r2SCAN", "place": "the interior of SiO₂", "sort": "in place of Si", "height_over_the_boundary_A": 6.4, "neighbours": "4 O at 1.44 to 1.49 Å", "replaces_atom": 3, "moment_muB": {"r2SCAN": 0.6}, "counts_as_the_interface": false, "energy_eV": {"r2SCAN": 3.31}, "raises_the_upper_ends_levels_against_the_lowers_by_eV": {"r2SCAN": 2.5}}, {"relaxed_in": "r2SCAN", "place": "the interior of SiO₂", "sort": "as an interstitial", "height_over_the_boundary_A": 6.8, "neighbours": "1 O at 1.31 Å and 1 Si at 1.97 Å", "largest_move_of_another_atom_A": 1.2, "moment_muB": {"r2SCAN": 1.0}, "counts_as_the_interface": false, "energy_eV": {"r2SCAN": 2.76}, "raises_the_upper_ends_levels_against_the_lowers_by_eV": {"r2SCAN": 0.17}}, {"relaxed_in": "r2SCAN", "place": "the interior of SiO₂", "sort": "in place of O", "height_over_the_boundary_A": 7.2, "neighbours": "1 O at 1.63 Å and 2 Si at 1.93 to 1.96 Å", "replaces_atom": 155, "moved_off_that_site_A": 0.8, "largest_move_of_another_atom_A": 0.7, "moment_muB": {"r2SCAN": 1.0}, "counts_as_the_interface": false, "energy_eV": {"r2SCAN": 2.82}, "raises_the_upper_ends_levels_against_the_lowers_by_eV": {"r2SCAN": -0.92}}, {"relaxed_in": "r2SCAN", "place": "the interior of SiO₂", "sort": "in place of Si", "height_over_the_boundary_A": 8.0, "neighbours": "4 O at 1.45 to 1.47 Å", "replaces_atom": 116, "moment_muB": {"r2SCAN": 0.7}, "counts_as_the_interface": false, "energy_eV": {"r2SCAN": 3.18}, "raises_the_upper_ends_levels_against_the_lowers_by_eV": {"r2SCAN": 2.55}}], "change_in_an_electrons_potential_energy": {"about": "In r²SCAN, with the dopant on that lowest site: the median over the other atoms in slices of 4 Å, against the deep atoms of Si.", "height_over_the_boundary_A": [-29, -26, -22, -17, -13, -10, -7, -2, 2, 6, 10, 14], "eV": [-0.01, -0.01, 0.0, 0.01, 0.05, 0.12, 0.28, 0.5, 0.63, 0.63, 0.62, 0.62]}, "why_null": ["For r²SCAN's segregation energy from SiO₂, HSE06's segregation energy from SiO₂, r²SCAN's partition energy, HSE06's partition energy and the lower density's energy from SiO₂: inside SiO₂ the dopant trades charge with Si, so that its energy there is largely that of charging the slab, and depends on its depth."], "structures": {"about": "Cartesian positions in Å, both relaxed in r²SCAN. The doped one has the lowest site at the interface, and began from PET-MAD's relaxed structure. Atoms count from 1.", "cell": [[7.6995, 0.0, 0.0], [0.0, 7.6995, 0.0], [0.0, 0.0, 59.8779]], "boundary_z": 37.13, "held_atoms": [81, 82, 83, 84, 85, 86, 87, 88, 89, 90, 91, 92, 93, 94, 95, 96, 101, 103, 118, 119, 120, 121, 125, 127, 134, 141, 150, 156, 159], "clean": ["Si 2.568 6.388 47.371", "Si 4.030 1.431 51.737", "Si 6.597 5.967 43.542", "Si 6.561 5.600 51.780", "Si 5.787 2.005 34.659", "Si 5.857 5.680 34.618", "Si 1.823 2.038 34.635", "Si 1.973 5.717 34.680", "Si 5.777 3.834 33.173", "Si 5.808 0.004 33.382", "Si 1.896 0.014 33.392", "Si 1.933 3.883 33.189", "Si 3.851 3.862 31.847", "Si 3.850 0.024 32.026", "Si 0.005 7.698 31.972", "Si 0.009 3.863 31.849", "Si 3.856 1.898 30.569", "Si 3.845 5.834 30.579", "Si 0.018 1.902 30.561", "Si 7.693 5.812 30.549", "Si 5.783 1.913 29.209", "Si 5.764 5.813 29.202", "Si 1.937 1.907 29.198", "Si 1.928 5.809 29.204", "Si 5.772 3.861 27.868", "Si 5.777 0.014 27.820", "Si 1.929 0.007 27.816", "Si 1.933 3.859 27.865", "Si 3.853 3.858 26.494", "Si 3.854 0.010 26.463", "Si 0.002 0.010 26.465", "Si 0.002 3.861 26.503", "Si 3.851 1.941 25.117", "Si 3.854 5.776 25.119", "Si 0.001 1.944 25.123", "Si 0.002 5.775 25.122", "Si 5.777 1.939 23.759", "Si 5.778 5.777 23.758", "Si 1.925 1.939 23.759", "Si 1.927 5.778 23.760", "Si 5.777 3.857 22.392", "Si 5.778 0.008 22.403", "Si 1.926 0.008 22.404", "Si 1.927 3.858 22.393", "Si 3.852 3.857 21.034", "Si 3.852 0.007 21.042", "Si 0.002 0.007 21.040", "Si 0.002 3.857 21.033", "Si 3.852 1.929 19.677", "Si 3.851 5.783 19.677", "Si 0.002 1.930 19.676", "Si 0.002 5.783 19.676", "Si 5.776 1.929 18.315", "Si 5.776 5.781 18.315", "Si 1.927 1.929 18.315", "Si 1.927 5.781 18.315", "Si 5.776 3.855 16.956", "Si 5.776 0.005 16.953", "Si 1.927 0.005 16.953", "Si 1.927 3.855 16.956", "Si 3.851 3.854 15.594", "Si 3.851 0.004 15.593", "Si 0.001 0.004 15.593", "Si 0.001 3.854 15.595", "Si 3.851 1.929 14.233", "Si 3.851 5.778 14.233", "Si 0.001 1.929 14.233", "Si 0.001 5.778 14.233", "Si 5.776 1.928 12.872", "Si 5.776 5.777 12.872", "Si 1.926 1.928 12.872", "Si 1.926 5.777 12.872", "Si 5.775 3.852 11.512", "Si 5.775 0.002 11.512", "Si 1.926 0.002 11.512", "Si 1.926 3.852 11.512", "Si 3.850 3.850 10.153", "Si 3.850 0.000 10.153", "Si 0.001 0.000 10.153", "Si 0.001 3.850 10.153", "Si 3.850 1.925 8.796", "Si 3.850 5.775 8.796", "Si 0.000 1.925 8.796", "Si 0.000 5.775 8.796", "Si 5.775 1.925 7.435", "Si 5.775 5.775 7.435", "Si 1.925 1.925 7.435", "Si 1.925 5.775 7.435", "H 5.775 0.771 6.500", "H 5.775 3.079 6.500", "H 5.775 6.929 6.500", "H 5.775 4.621 6.500", "H 1.925 3.079 6.500", "H 1.925 0.771 6.500", "H 1.925 4.621 6.500", "H 1.925 6.929 6.500", "Si 0.177 2.586 46.601", "Si 3.782 2.265 35.870", "Si 1.968 2.787 40.351", "Si 0.054 5.089 35.896", "Si 3.562 6.149 51.914", "Si 5.222 1.011 42.719", "Si 6.892 2.528 52.227", "Si 1.234 5.495 49.870", "Si 0.532 6.769 38.531", "Si 7.414 2.028 38.225", "Si 2.135 0.528 42.471", "Si 7.648 2.681 35.967", "Si 1.035 5.633 41.309", "Si 4.875 1.760 39.806", "Si 5.565 3.366 44.715", "Si 3.322 1.233 48.821", "Si 3.211 3.492 46.707", "Si 3.588 7.570 38.010", "Si 0.654 2.492 49.526", "Si 0.760 7.583 45.197", "Si 3.961 5.340 35.943", "H 6.819 6.610 52.815", "H 3.142 5.327 53.054", "H 0.042 1.942 53.266", "H 2.922 2.355 52.011", "O 1.807 4.256 40.994", "O 3.630 0.902 42.907", "O 3.693 2.490 47.881", "O 3.697 7.689 52.402", "O 5.963 2.483 38.836", "O 7.405 2.079 50.753", "O 7.341 6.458 44.896", "O 5.580 4.763 43.894", "O 7.361 0.404 38.304", "O 3.516 2.643 39.888", "O 1.212 0.543 43.791", "O 2.082 7.198 38.421", "O 7.496 5.895 50.487", "O 1.323 6.080 48.367", "O 2.015 6.887 45.939", "O 6.767 3.418 45.792", "O 3.627 1.186 37.077", "O 0.258 6.149 39.990", "O 1.409 3.886 49.855", "O 2.456 6.091 50.737", "O 4.260 1.256 50.134", "O 0.161 1.038 46.144", "O 1.773 1.347 49.299", "O 3.419 5.029 47.173", "O 0.106 5.670 37.434", "O 1.650 3.222 46.357", "O 7.663 5.383 42.481", "O 4.461 0.262 39.309", "O 5.377 2.005 52.412", "O 2.099 6.760 41.785", "O 1.592 1.641 41.432", "O 5.844 7.239 42.902", "O 5.568 1.587 41.251", "O 5.809 2.067 43.785", "O 6.939 4.140 52.375", "O 3.506 7.542 48.014", "O 4.115 3.218 45.406", "O 4.997 5.633 51.344", "O 0.955 2.624 39.094", "O 4.197 6.286 37.255", "O 3.854 3.791 36.489", "O 7.491 2.657 48.172"], "doped": ["Si 2.564 6.386 47.366", "Si 4.030 1.431 51.736", "Si 6.588 5.964 43.520", "Si 6.561 5.600 51.780", "Si 5.816 1.939 34.689", "B 5.862 5.629 34.640", "Si 1.817 2.094 34.696", "Si 1.973 5.746 34.748", "Si 5.783 3.977 33.406", "Si 5.817 -0.242 33.616", "Si 1.918 0.041 33.483", "Si 1.945 3.933 33.256", "Si 3.907 3.884 31.975", "Si 3.907 0.005 32.167", "Si -0.026 7.680 32.122", "Si -0.029 3.877 31.978", "Si 3.895 1.897 30.732", "Si 3.853 5.841 30.697", "Si -0.008 1.895 30.726", "Si 7.700 5.819 30.675", "Si 5.789 1.918 29.334", "Si 5.771 5.817 29.325", "Si 1.944 1.906 29.383", "Si 1.934 5.803 29.331", "Si 5.781 3.864 27.997", "Si 5.785 0.019 27.950", "Si 1.931 0.019 27.971", "Si 1.935 3.844 28.016", "Si 3.853 3.853 26.637", "Si 3.853 0.013 26.608", "Si 0.013 0.015 26.605", "Si 0.013 3.856 26.640", "Si 3.854 1.941 25.255", "Si 3.853 5.775 25.265", "Si 0.007 1.944 25.257", "Si 0.012 5.776 25.264", "Si 5.780 1.937 23.897", "Si 5.782 5.777 23.906", "Si 1.930 1.938 23.894", "Si 1.932 5.778 23.898", "Si 5.780 3.859 22.533", "Si 5.780 0.005 22.542", "Si 1.930 0.007 22.538", "Si 1.931 3.859 22.528", "Si 3.856 3.857 21.169", "Si 3.856 0.005 21.177", "Si 0.004 0.005 21.177", "Si 0.004 3.857 21.170", "Si 3.855 1.929 19.811", "Si 3.854 5.782 19.809", "Si 0.003 1.929 19.811", "Si 0.003 5.782 19.809", "Si 5.779 1.929 18.447", "Si 5.778 5.781 18.446", "Si 1.929 1.929 18.449", "Si 1.929 5.781 18.447", "Si 5.778 3.854 17.085", "Si 5.778 0.005 17.083", "Si 1.928 0.005 17.084", "Si 1.928 3.854 17.086", "Si 3.852 3.853 15.723", "Si 3.852 0.004 15.721", "Si 0.003 0.004 15.721", "Si 0.003 3.853 15.723", "Si 3.852 1.928 14.359", "Si 3.852 5.777 14.360", "Si 0.002 1.928 14.359", "Si 0.002 5.777 14.360", "Si 5.776 1.927 12.997", "Si 5.776 5.777 12.998", "Si 1.927 1.927 12.997", "Si 1.927 5.777 12.997", "Si 5.776 3.852 11.635", "Si 5.776 0.002 11.636", "Si 1.926 0.002 11.636", "Si 1.926 3.852 11.635", "Si 3.851 3.850 10.274", "Si 3.851 0.001 10.275", "Si 0.001 0.001 10.275", "Si 0.001 3.850 10.274", "Si 3.850 1.925 8.915", "Si 3.850 5.775 8.915", "Si 0.000 1.925 8.915", "Si 0.000 5.775 8.915", "Si 5.775 1.925 7.554", "Si 5.775 5.775 7.554", "Si 1.925 1.925 7.554", "Si 1.925 5.775 7.554", "H 5.775 0.771 6.619", "H 5.775 3.079 6.619", "H 5.775 6.929 6.619", "H 5.775 4.621 6.619", "H 1.925 3.079 6.619", "H 1.925 0.771 6.619", "H 1.925 4.621 6.619", "H 1.925 6.929 6.619", "Si 0.176 2.572 46.599", "Si 3.824 2.333 35.903", "Si 1.978 2.829 40.379", "Si -0.157 5.187 35.800", "Si 3.562 6.149 51.914", "Si 5.201 1.007 42.721", "Si 6.892 2.528 52.227", "Si 1.234 5.495 49.870", "Si 0.551 6.764 38.455", "Si 7.436 2.085 38.264", "Si 2.115 0.561 42.471", "Si 7.621 2.746 36.003", "Si 1.055 5.653 41.283", "Si 4.862 1.742 39.803", "Si 5.571 3.356 44.709", "Si 3.323 1.229 48.819", "Si 3.210 3.483 46.700", "Si 3.617 7.586 37.935", "Si 0.656 2.490 49.526", "Si 0.753 7.580 45.191", "Si 4.195 5.415 35.827", "H 6.819 6.610 52.815", "H 3.142 5.327 53.054", "H 0.042 1.942 53.266", "H 2.922 2.355 52.011", "O 1.867 4.281 41.066", "O 3.606 0.944 42.910", "O 3.695 2.487 47.878", "O 3.697 7.689 52.402", "O 5.955 2.478 38.848", "O 7.405 2.079 50.753", "O 7.352 6.442 44.867", "O 5.597 4.742 43.876", "O 7.476 0.471 38.390", "O 3.516 2.642 39.905", "O 1.195 0.563 43.793", "O 2.126 7.055 38.223", "O 7.496 5.895 50.487", "O 1.322 6.077 48.366", "O 2.010 6.889 45.934", "O 6.769 3.408 45.790", "O 3.580 1.295 37.131", "O 0.343 6.090 39.901", "O 1.409 3.885 49.856", "O 2.456 6.091 50.737", "O 4.260 1.253 50.132", "O 0.143 1.021 46.149", "O 1.774 1.346 49.299", "O 3.409 5.024 47.162", "O -0.074 5.791 37.335", "O 1.653 3.198 46.348", "O 7.633 5.429 42.414", "O 4.427 0.253 39.285", "O 5.377 2.005 52.412", "O 2.086 6.804 41.769", "O 1.564 1.669 41.431", "O 5.787 7.226 42.924", "O 5.558 1.546 41.243", "O 5.813 2.056 43.779", "O 6.939 4.140 52.375", "O 3.504 7.538 48.011", "O 4.120 3.214 45.400", "O 4.997 5.633 51.344", "O 0.949 2.747 39.126", "O 4.368 6.435 37.097", "O 3.993 3.882 36.430", "O 7.494 2.654 48.171"]}, "notes_on_the_results": {"warnings": ["In r²SCAN a site in the third atomic layer of Si is only 0.09 eV over the interface's lowest and gives a shift of +0.41 eV, so the shift hangs on which is taken.", "The doped cell has a partly filled band. So its step includes the band bending in Si by any carriers that balance the dopant's charge, and isn't a change in the band offset."]}, "run_times": ["r²SCAN relaxation in our DFT code, 40 runs (163 to 164 atoms): 84 to 1,809 s each on 16 vCPUs (AMD EPYC, Intel Xeon).", "search of the dopant's sites with the learned potential PET-MAD (163 atoms): 725 s on 16 vCPUs (AMD EPYC).", "r²SCAN single point in our DFT code, 25 runs (2 to 163 atoms): 4 to 312 s each on 16 vCPUs (AMD EPYC).", "r²SCAN single point in our DFT code, 8 runs (163 to 652 atoms): 261 to 606 s each on 32 vCPUs (AMD EPYC).", "HSE06 single point in our DFT code, 4 runs (163 atoms): 118 to 177 s each on 32 vCPUs (AMD EPYC).", "HSE06 single point in our DFT code, 4 runs (163 atoms): 116 to 141 s each on 16 vCPUs (AMD EPYC).", "r²SCAN relaxation in our DFT code, 3 runs (652 atoms): 544 to 2,306 s each on 60 vCPUs (Intel Xeon).", "r²SCAN band edges of a bulk crystal in our DFT code, 2 runs (2 atoms): 4 to 5 s each on 16 vCPUs (AMD EPYC).", "HSE06 band edges of a bulk crystal in our DFT code (2 atoms): 6 s on 16 vCPUs (AMD EPYC)."]}